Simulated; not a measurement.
{"formula": "La2Ru3Ga5", "space_group": "Ibam", "property": "electric field gradients and quadrupole couplings", "method": {"name": "r²SCAN", "program": "dft", "known_error": "In our tests on 74 crystals, none a known magnet or with a U, 83 quadrupole couplings lay typically 10% from the measured ones, but small ones can be far off, and in four salts with nearly degenerate d orbitals Fe's Mössbauer splittings were mostly 1.6 to 3 times too large."}, "notes": ["The gradients are for atoms at rest. Vzz is the tensor's principal value of largest size. A coupling is the size of eQVzz/h, for the isotope's tabulated quadrupole moment Q (Stone, IAEA, INDC(NDS)-0833, 2021). A site's number counts its element's sites in the structure's order.", "The gradients are those of the magnetic state, whose order, uneven filling of the orbitals or slight distortion can give a site a gradient or an asymmetry that the structure's symmetry forbids. Where it makes a site's atoms differ, the largest is given. An NQR line leaves out the hyperfine field of that order, which would split it.", "The remaining notes are on the crystal's structure and ground state.", "r²SCAN can give a metal moments that are too large, or that the real one lacks, and can choose the wrong order."], "caution": "Some of these results are doubtful; see the notes after them.", "values": {"sites": {"La": {"Vzz_1e21_V_per_m2": 8.26, "asymmetry": 0.24, "isotope": "139La", "quadrupole_coupling_size_MHz": 41.1, "highest_NQR_line_MHz": 8.76}, "Ru1": {"Vzz_1e21_V_per_m2": -0.29, "asymmetry": 0.82, "isotope": "101Ru", "quadrupole_coupling_size_MHz": 3.25, "highest_NQR_line_MHz": 0.887}, "Ru2": {"Vzz_1e21_V_per_m2": -4.62, "asymmetry": 0.86, "isotope": "101Ru", "quadrupole_coupling_size_MHz": 51.4, "highest_NQR_line_MHz": 13.9}, "Ga1": {"Vzz_1e21_V_per_m2": -6.66, "asymmetry": 0.86, "Vzz_axis": "along b", "isotope": "69Ga", "quadrupole_coupling_size_MHz": 27.5, "highest_NQR_line_MHz": 15.3}, "Ga2": {"Vzz_1e21_V_per_m2": 8.96, "asymmetry": 0.99, "isotope": "69Ga", "quadrupole_coupling_size_MHz": 37.1, "highest_NQR_line_MHz": 21.4}, "Ga3": {"Vzz_1e21_V_per_m2": 10.4, "asymmetry": 0.92, "Vzz_axis": "at 81° to its shortest bond (to Ru)", "isotope": "69Ga", "quadrupole_coupling_size_MHz": 43.0, "highest_NQR_line_MHz": 24.3}}}, "structure": {"cell": {"a": 10.035, "b": 12.934, "c": 5.827}, "sites": [["La", "8j", 0.2253, 0.3598, 0], ["Ru", "4a", 0, 0, 0.25], ["Ru", "8j", 0.0827, 0.649, 0], ["Ga", "4b", 0.5, 0, 0.25], ["Ga", "8g", 0, 0.2033, 0.25], ["Ga", "8j", 0.1768, 0.0877, 0]], "relaxed_in": "r²SCAN", "starting_structure": "a calculated one from the Alexandria database"}, "ground_state": {"method": "r²SCAN", "program": "dft", "energy_above_hull_meV_per_atom": 33, "magnetic_order": "ferromagnetic", "kind_of_order_is_decided_in_this_method": false}, "notes_on_the_results": {"notes": ["By Löwdin's projections, Ga1's p orbital along the axis of Vzz holds 0.72 electrons, and the two across it 0.66 each on average; Ga2's p orbital along the axis of Vzz holds 0.62 electrons, and the two across it 0.75 each on average; Ga3's p orbital along the axis of Vzz holds 0.62 electrons, and the two across it 0.77 each on average. These counts move charge from anions to cations, so they compare only between sites with like neighbours, and to about 0.03 electron. In our tests an imbalance of under 0.2 electron followed the gradient poorly.", "At La, Ru1 and Ru2, a coarser mesh of k-points may change the gradient by up to a quarter, or by 0.04 × 10²¹ V/m² where it is small.", "Where the asymmetry is near 1, Vzz's sign and axis say little.", "The remaining notes are on the crystal's structure and ground state.", "The magnetic order is undecided, since the lowest states are too close to rank with confidence.", "The ground state leaves out spin–orbit coupling, which is strong on Ru, and can change or remove the moments, and with them the order and any gap."]}, "run_times": {"this_property": ["r²SCAN single point with electric field gradients, 2 runs (20 atoms, spin-polarised): 57 s (288 k-points) and 76 s (540 k-points) on 16 vCPUs.", "r²SCAN single point (20 atoms, 320 k-points, spin-polarised): 1.7 min on 16 vCPUs (Intel Xeon).", "Together these used 63 vCPU-minutes."]}}